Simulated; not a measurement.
{"step": "SiCl2I2* → SiCl2I* + I*", "face": "ScSi(010)", "about": "Part of a network of reactions for the thermal atomic layer deposition of ScSi on itself. The slab was cut from the crystal at rev-vdW-DF2's lattice (a = 3.975, b = 9.870, c = 3.658 Å), and is 7.6 Å thick, with its lowest 50% of atoms held and Sc and Si outermost. In rev-vdW-DF2 it had the lowest surface energy of 26 endings of 9 low-index faces that aren't polar, each in its smallest cell, at chemical potentials midway between those of the film's equilibria with its two neighbouring solids. In rev-vdW-DF2's tests of this slab with Cl, CO and an adatom, a finer k-mesh than the energies' moved an energy of adsorption by up to 0.01 eV (0.6%), a wider cell (where the site was the same) by 0.007 eV (0.3%), and more held layers by 0.02 eV (1.1%), where the percentages are of those energies' mean size. Its low work function can bring the program's warning of density in the vacuum, but 7.5 Å more vacuum moved the energies of HN(CH₃)₂, CH₃ and Br by at most 0.001 eV (0.1% of their binding).", "method": "Plane-wave PAW DFT in our DFT code. rev-vdW-DF2 made the structures and vibrations, from starts that learned potentials proposed, and r²SCAN+rVV10, optB88-vdW and RPBE are single points on those structures. optB88-vdW is close kin to rev-vdW-DF2, so their agreement shows little, and RPBE has no dispersion, so it binds large fragments too weakly. A star marks what is adsorbed. Each fragment is alone in its cell on a clean face, where a film that grows is crowded and rough. Energies are electronic, with no zero-point energy unless they say so. The slab is Sc32Si32, with its lowest 32 atoms held, in a cell of 1.16 nm² by 27.5 Å, with a dipole correction. Its k-mesh is 2×2 shifted for structures and 3×3 for energies, which are extrapolated from a Gaussian smearing of 0.2 eV. Each energy had a search for lower electronic states. rev-vdW-DF2's also tested for a magnet, and the other methods have spin only where it found one. Wavenumbers are with the slab held still, so by the reduced mass the stretch of a bond to one of its atoms is too low, by up to about half where that atom is much the lighter. Reactants and products are each at their lowest found, and apart, from runs that aren't among those timed here. For a metal complex that any cycle doses, a whole silane, H2, O2, O3 and N2O, that is only among the forms in which it lands from the gas. Free molecules and solids were relaxed in rev-vdW-DF2 too, in cells and meshes of their own, and each method has one cutoff for them and the slab. Atoms count as bonded within 1.22 times the sum of their covalent radii plus 0.1 Å, and hollows of different stacking aren't told apart.", "search": "The learned potential PET-MAD began 36 scans and 80 guesses with the bonds half made, and refined the lowest, which it also tried at 24 other places. Another learned potential climbed from 32 copies of the lowest tops. DFT tried 2 of the lowest paths, and a lower one may exist. Moves between sites and conformers are taken to be faster than the step. One calculator jumped between all these structures, which is the likely cause of any warning on its trajectory's energy.", "known_errors": ["Against 15 barriers of small molecules on Ru, Rh, Ir and NiAl, derived from measurements (three are those of functionals that match molecular beams, one of them RPBE), the mean absolute error was 0.41 eV (46% of the mean size) in rev-vdW-DF2, 0.50 (55%) in r²SCAN+rVV10, 0.35 (39%) in optB88-vdW and 0.16 (18%) in RPBE. On average rev-vdW-DF2 put the 7 from the gas 0.56 eV (77%) too low, the 5 splittings on the surface 0.29 eV (31%) too low and the 3 recombinations 0.28 eV (22%) too high. In rev-vdW-DF2, 29 differences between them of over 0.2 eV (0.87 on average) were 58% off, and 86% had the right sign. So rev-vdW-DF2 missed our pass mark (0.2 eV and 25%, with differences under 50% off and 85% right in sign). RPBE met it. Trends between faces are barely tested. No measured case had a halogen, a precursor or a large ligand, or was on Mo or a silicide.", "A random 162 steps were searched again on PET-MAD alone, about three times as hard and from another seed. In rev-vdW-DF2 its top was over 0.1 eV lower (about 14% of a typical barrier) in 24, and that much higher in 11. Only 10 of the lower ones were converged saddles that lead to the products, and those were at most 0.5 eV lower.", "As a test of the program alone, VASP made r²SCAN+rVV10 single points on the same structures for 1099 steps of smaller fragments without spin. Its barriers differed from our DFT code's by a mean 0.004 eV (0.6% of their mean size), and by at most 0.03."], "outcome": "On the lowest proposed path DFT found no saddle, and its start relaxed straight to the products. The top is no stationary point: DFT relaxed it with its reacting coordinates held where PET-MAD's path was highest, and with springs on any other bond within the adsorbate that was about to part. Its distances from the slab were held too, as a first relaxation slid away from that point or was otherwise unsound.", "in_rev-vdW-DF2": {"apart": {"SiCl2I*": "Cl to 1 Sc; Si to 1 Sc; I to 2 Sc", "I*": "I to 2 Sc"}, "along_the_path": {"top": {"eV_against_the_top_on_the_structures_mesh": 0.0, "parting_Si2–I5_Å": 2.48, "bonded": "Cl to 1 Sc"}, "after": {"eV_against_the_top_on_the_structures_mesh": -3.57, "parting_Si2–I5_Å": 4.41, "bonded": "Cl to 1 Sc; Si to 1 Sc; I to 1 Sc; I to 2 Sc"}}, "at_the_top": {"bonds_to_the_slab_Å": {"Cl1–Sc(s)": [2.74]}, "own_bonds_Å": {"Cl1–Si2": 2.21, "Si2–Cl3": 2.1, "Si2–I4": 2.51, "Si2–I5": 2.48}, "bader_charge_e": -0.54, "bader_charges_e": {"Cl1": -0.77, "Si2": 1.74, "Cl3": -0.71, "I4": -0.36, "I5": -0.42}, "work_function_eV": {"clean": 2.93, "with_it": 4.0}, "d_band_centre_of_the_bonded_atoms_when_clean_eV": 1.38, "largest_move_of_a_slab_atom_Å": 0.07, "wavenumbers_cm-1": "19i 17i 12i 13 15 38 49 85 89 101 135 164 353 383 481", "structure_Å": "Cl1 0.00 0.00 2.71; Si2 1.18 -0.01 4.58; Cl3 0.40 1.65 5.59; I4 0.60 -2.18 5.70; I5 3.58 0.25 4.01; Sc(s) 0.75 0.06 0.07"}}, "notes": ["SiCl2I2* has no energy, as it relaxed to SiCl2I* + I*."], "doubts": ["Some of these results are doubtful; see the notes after them."], "notes_on_the_results": {"doubts": ["On PET-MAD the molecule broke as it landed in 111 of 112 tries, so it probably also has a faster way to split than this one."]}, "run_times": ["a search for a fragment's poses with the learned potential PET-MAD (69 atoms): 756 s on 16 vCPUs (AMD EPYC).", "a search for a step's saddles with the learned potential PET-MAD (69 atoms): 2,886 s on 16 vCPUs (AMD EPYC).", "rev-vdW-DF2 search for a saddle and its ends in our DFT code, with the learned potential PET-MAD choosing the steps (69 atoms): 3,370 s on 16 vCPUs (Intel Xeon).", "rev-vdW-DF2 relaxation of a slab in our DFT code (64 atoms): 66 s on 16 vCPUs (Intel Xeon).", "rev-vdW-DF2 single point on a slab in our DFT code, with a search for lower electronic states, 3 runs (64 to 69 atoms): 44 to 457 s each on 16 vCPUs (AMD EPYC, Intel Xeon).", "r²SCAN+rVV10 single point on a slab in our DFT code, with a search for lower electronic states, 2 runs (64 to 69 atoms): 309 to 431 s each on 16 vCPUs (Intel Xeon).", "optB88-vdW single point on a slab in our DFT code, with a search for lower electronic states, 2 runs (64 to 69 atoms): 57 to 94 s each on 16 vCPUs (AMD EPYC, Intel Xeon).", "RPBE single point on a slab in our DFT code, with a search for lower electronic states, 2 runs (64 to 69 atoms): 37 to 38 s each on 16 vCPUs (AMD EPYC).", "searches for saddles and their ends with a learned potential, and not DFT (69 atoms): 59 s on one shared H100.", "rev-vdW-DF2 relaxation of a held top in our DFT code, with the learned potential PET-MAD choosing the steps (69 atoms): 97 s on 16 vCPUs (Intel Xeon).", "rev-vdW-DF2 force constants of an adsorbate by finite differences in our DFT code (69 atoms): 722 s on 16 vCPUs (Intel Xeon)."]}